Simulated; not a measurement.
{"layers_of": "F", "formula": "F", "series": "Only the coverage changes.", "face": "NiSi₂(111)", "about": "Part of a network of reactions for the thermal atomic layer deposition of NiSi2 on itself. The slab was cut from the crystal at rev-vdW-DF2's lattice (a = 5.437 Å), and is 10.9 Å thick, with its lowest 50% of atoms held and Si outermost. In rev-vdW-DF2 it had the lowest surface energy of 18 endings of 9 low-index faces that aren't polar, each in its smallest cell, at chemical potentials midway between those of the film's equilibria with its two neighbouring solids. In rev-vdW-DF2's tests of this slab with Cl, CO and an adatom, a finer k-mesh than the energies' moved an energy of adsorption by up to 0.02 eV (2.5%), a wider cell (where the site was the same) by 0.009 eV (1.1%), and more held layers by 0.01 eV (1.2%), where the percentages are of those energies' mean size.", "method": "Plane-wave PAW DFT in our DFT code. rev-vdW-DF2 made the structures and vibrations, from starts that learned potentials proposed, and r²SCAN+rVV10, optB88-vdW and RPBE are single points on those structures. optB88-vdW is close kin to rev-vdW-DF2, so their agreement shows little. RPBE has no dispersion, so it binds large fragments too weakly, to the slab and to each other. A star marks what is adsorbed. Energies are electronic, with no zero-point energy unless they say so. PET-MAD ran with D3 dispersion. The slab is Ni36Si72, with its lowest 54 atoms held, in a cell of 1.15 nm² by 27.5 Å, with a dipole correction. Its k-mesh is 2×2 shifted for structures and 3×3 shifted for energies, which are extrapolated from a Gaussian smearing of 0.2 eV. Each energy had a search for lower electronic states. rev-vdW-DF2's also tested for a magnet, and the other methods have spin only where it found one. Each layer is the lowest that was found with every copy whole and touching the slab, and with no atom of the slab over about 1.8 Å from its site. It has to repeat with the cell, so an order that doesn't fit is missed. Copies may not come within bonding distance, of about 1.25 single bonds, except by metal, Si or B atoms, or as bare P. Nothing here tests a layer against breaking up, or against a compound of the film.", "known_errors": ["Against 9 binding energies of H, O and small molecules on Ru, Rh and Ir, derived from measurements, the mean absolute error was 0.33 eV (29% of the mean size) in rev-vdW-DF2, 0.49 (43%) in r²SCAN+rVV10, 0.33 (29%) in optB88-vdW and 0.29 (25%) in RPBE. In rev-vdW-DF2, all of them were too strong. RPBE's error is mostly that of NH₃ and two alkanes, which it binds too weakly or not at all. In rev-vdW-DF2, 7 differences between them of over 0.2 eV (0.61 on average) were 25% off, and 100% had the right sign. So rev-vdW-DF2 missed our pass mark (0.2 eV and 25%, with differences under 50% off and 85% right in sign). Trends between faces are barely tested. No measured case had a halogen, a precursor or a large ligand, or was on Mo or a compound.", "Against the 7 densest layers seen in vacuum on Ru and Rh, the mean absolute error was 0.10 of a layer (17% of the mean size) in rev-vdW-DF2, 0.14 (23%) in r²SCAN+rVV10, 0.10 (17%) in optB88-vdW and 0.08 (14%) in RPBE. Ours end where one more molecule binds by under 30 kT, partly at assumed temperatures, and Cl's and Br's were 56% and 31% too dense in rev-vdW-DF2, though slow sticking may limit the measured ones. Against 2 measured falls of binding with coverage on Ru, the mean absolute error was 0.18 eV (41% of the mean size) in rev-vdW-DF2, 0.15 (34%) in r²SCAN+rVV10, 0.18 (40%) in optB88-vdW and 0.07 (16%) in RPBE. So rev-vdW-DF2 met our pass mark (20% in the layers, and 0.2 eV and 50% in the falls). No measured case was of a large ligand, or on Mo or a compound.", "For 42 random fragments and faces, a search twice as long from another seed differed by 0.010 eV a copy on average over 216 counts (4% of their mean change with coverage), and 0.24 at worst, where no atom of the slab had moved by over 0.8 Å. Where one had, it was 0.037 eV a copy on average over 69 counts (11% of their mean change with coverage), and 0.23 at worst.", "In 54 random cases with no spin in the narrower cells, VASP's r²SCAN+rVV10 gave the changes in a copy's mean energy with coverage within 0.011 eV of this program's on average (2.4% of their mean size), and 0.05 eV at worst."], "search": "At each count the learned potential PET-MAD began 64 to 96 relaxations, of ordered and random arrangements and of changes to the lowest. Another learned potential also ranked the lowest, with short anneals. DFT relaxed up to 4 of each count, and a lower one may exist.", "reaction": "½ F2(g) → F*", "how_to_read": "A further copy's energy is the mean for those added since the row before. Structures have z from the clean slab's highest atom. Only the last listed copy vibrates, with everything else still, and it needn't be a typical one.", "clean_face_in_rev-vdW-DF2": {"sides_Å": [[11.53, 0.0], [-5.77, 9.99]], "repeats_of_its_smallest_cell": 9, "work_function_eV": 4.74, "highest_atoms_Å": "Si 0.06 2.19 -1.44; Si -1.87 5.52 -1.44; Si -3.79 8.85 -1.44; Si 3.90 2.19 -1.44; Si 1.98 5.52 -1.44; Si 0.06 8.85 -1.44; Si 7.75 2.19 -1.44; Si 5.82 5.52 -1.44; Si 3.90 8.85 -1.44; Ni 1.98 1.08 -0.72; Ni 0.06 4.41 -0.73; Ni -1.87 7.74 -0.72; Ni 5.82 1.08 -0.72; Ni 3.90 4.41 -0.72; Ni 1.98 7.74 -0.72; Ni 9.67 1.08 -0.72; Ni 7.75 4.41 -0.72; Ni 5.82 7.74 -0.72; Si 5.82 9.96 0.00; Si 9.67 3.30 0.00; Si 7.75 6.63 0.00; Si -1.87 9.96 0.00; Si 1.98 3.30 0.00; Si 0.06 6.63 0.00; Si 1.98 9.96 0.00; Si 5.82 3.30 0.00; Si 3.90 6.63 0.00"}, "layers": [{"copies": 1, "per_nm²": 0.9, "each_further_copy_eV": {"rev-vdW-DF2": -4.23, "r²SCAN+rVV10": -4.49, "optB88-vdW": -4.29, "RPBE": -4.03, "range": "0.46 eV, 11% of their mean size (0.26 eV without RPBE)", "signs": "agree"}, "in_rev-vdW-DF2": {"copies_by_their_bonds": {"F to 1 Si": 1}, "bonds_to_the_slab_Å": {"F–Si": "1.62"}, "mean_bader_charge_e": -0.86, "work_function_eV": 4.98, "largest_move_of_a_slab_atom_Å": 0.05, "the_last_copy's_wavenumbers_cm-1": "122 123 614", "structure_Å": "F -1.88 9.97 1.67"}}, {"copies": 3, "per_nm²": 2.6, "each_further_copy_eV": {"rev-vdW-DF2": -4.22, "r²SCAN+rVV10": -4.45, "optB88-vdW": -4.28, "RPBE": -4.02, "range": "0.43 eV, 10% of their mean size (0.23 eV without RPBE)", "signs": "agree"}, "mean_of_all_copies_eV": {"rev-vdW-DF2": -4.22, "r²SCAN+rVV10": -4.46, "optB88-vdW": -4.28, "RPBE": -4.03}, "in_rev-vdW-DF2": {"copies_by_their_bonds": {"F to 1 Si": 3}, "bonds_to_the_slab_Å": {"F–Si": "1.62"}, "to_the_nearest_other_copy_Å": "6.66", "mean_bader_charge_e": -0.86, "work_function_eV": 5.53, "largest_move_of_a_slab_atom_Å": 0.09, "the_last_copy's_wavenumbers_cm-1": "121 121 619", "structure_Å": "F 11.58 -0.03 1.71; F 5.81 3.30 1.71; F 0.05 6.63 1.71"}}, {"copies": 6, "per_nm²": 5.2, "each_further_copy_eV": {"rev-vdW-DF2": -3.96, "r²SCAN+rVV10": -4.17, "optB88-vdW": -4.03, "RPBE": -3.75, "range": "0.42 eV, 11% of their mean size (0.21 eV without RPBE)", "signs": "agree"}, "mean_of_all_copies_eV": {"rev-vdW-DF2": -4.09, "r²SCAN+rVV10": -4.32, "optB88-vdW": -4.16, "RPBE": -3.89}, "in_rev-vdW-DF2": {"copies_by_their_bonds": {"F to 1 Si": 6}, "bonds_to_the_slab_Å": {"F–Si": "1.61"}, "to_the_nearest_other_copy_Å": "3.78 to 3.86", "mean_bader_charge_e": -0.85, "work_function_eV": 6.22, "largest_move_of_a_slab_atom_Å": 0.13, "the_last_copy's_wavenumbers_cm-1": "117 119 637", "structure_Å": "F 5.78 3.31 1.73; F 0.08 6.63 1.74; F 0.03 -0.02 1.74; F 3.90 -0.01 1.73; F 3.87 6.62 1.73; F 1.99 3.31 1.72"}}, {"copies": 9, "per_nm²": 7.8, "each_further_copy_eV": {"rev-vdW-DF2": -3.84, "r²SCAN+rVV10": -4.07, "optB88-vdW": -3.9, "RPBE": -3.61, "range": "0.46 eV, 12% of their mean size (0.23 eV without RPBE)", "signs": "agree"}, "mean_of_all_copies_eV": {"rev-vdW-DF2": -4.01, "r²SCAN+rVV10": -4.24, "optB88-vdW": -4.07, "RPBE": -3.8}, "in_rev-vdW-DF2": {"copies_by_their_bonds": {"F to 1 Si": 9}, "bonds_to_the_slab_Å": {"F–Si": "1.61"}, "to_the_nearest_other_copy_Å": "3.84", "mean_bader_charge_e": -0.84, "work_function_eV": 6.82, "largest_move_of_a_slab_atom_Å": 0.12, "the_last_copy's_wavenumbers_cm-1": "116 116 645", "structure_Å": "F 3.90 6.63 1.72; F 5.82 3.30 1.72; F 7.74 6.63 1.72; F 0.05 -0.03 1.72; F 3.90 -0.03 1.72; F 9.66 3.30 1.72; F 7.74 -0.03 1.72; F 0.05 6.63 1.72; F 1.97 3.30 1.72"}}, {"copies": 12, "per_nm²": 10.4, "mean_of_all_copies_eV": {"rev-vdW-DF2": -3.9, "r²SCAN+rVV10": -4.13, "optB88-vdW": -3.98, "RPBE": -3.64}, "in_rev-vdW-DF2": {"copies_by_their_bonds": {"F to 1 Si": 12}, "bonds_to_the_slab_Å": {"F–Si": "1.60 to 1.65"}, "to_the_nearest_other_copy_Å": "2.52 to 3.07", "mean_bader_charge_e": -0.84, "work_function_eV": 6.77, "largest_move_of_a_slab_atom_Å": 0.88, "the_last_copy's_wavenumbers_cm-1": "161 240 550", "structure_Å": "F 1.77 9.86 1.73; F 5.61 3.20 1.73; F 3.69 6.53 1.73; F 4.68 9.32 2.09; F 8.53 2.67 2.09; F 6.60 6.00 2.09; F -1.84 9.99 1.62; F 2.00 3.33 1.62; F 0.08 6.66 1.62; F -0.99 3.83 1.13; F -2.91 7.16 1.13; F 0.93 0.50 1.14"}}, {"copies": 15, "per_nm²": 13.0, "mean_of_all_copies_eV": {"rev-vdW-DF2": -3.85, "r²SCAN+rVV10": -4.09, "optB88-vdW": -3.93, "RPBE": -3.57}, "in_rev-vdW-DF2": {"copies_by_their_bonds": {"F to 1 Si": 15}, "bonds_to_the_slab_Å": {"F–Si": "1.59 to 1.66"}, "to_the_nearest_other_copy_Å": "2.49 to 2.82", "mean_bader_charge_e": -0.84, "work_function_eV": 6.78, "largest_move_of_a_slab_atom_Å": 1.62, "the_last_copy's_wavenumbers_cm-1": "191 217 657", "structure_Å": "F -4.81 8.02 2.59; F 0.23 3.35 2.56; F 3.55 -0.18 1.56; F 9.32 3.58 1.54; F 3.89 6.75 1.63; F 8.57 7.13 1.11; F 2.01 2.34 1.09; F 7.56 -1.12 1.17; F 6.00 0.24 2.62; F 6.66 5.64 1.73; F 5.74 3.20 1.62; F 0.00 0.34 1.57; F 2.21 4.74 1.81; F -0.03 6.75 1.60; F 2.37 11.23 1.71"}}, {"copies": 18, "per_nm²": 15.6, "mean_of_all_copies_eV": {"rev-vdW-DF2": -3.8, "r²SCAN+rVV10": -4.05, "optB88-vdW": -3.9, "RPBE": -3.5}, "in_rev-vdW-DF2": {"copies_by_their_bonds": {"F to 1 Si": 14, "F to 1 Ni and 1 Si": 4}, "bonds_to_the_slab_Å": {"F–Ni": "2.10 to 2.22", "F–Si": "1.59 to 1.66"}, "to_the_nearest_other_copy_Å": "2.44 to 2.63", "mean_bader_charge_e": -0.83, "work_function_eV": 6.83, "largest_move_of_a_slab_atom_Å": 1.65, "the_last_copy_is_bonded": "F to 1 Si", "the_last_copy's_wavenumbers_cm-1": "198 213 692", "structure_Å": "F 3.28 7.49 1.62; F 1.93 3.54 1.48; F -1.06 5.62 1.84; F 4.36 2.64 1.92; F 10.58 -0.40 2.17; F -0.82 8.02 2.60; F 6.32 3.81 0.97; F 7.65 -0.35 1.61; F 1.01 0.58 1.03; F -3.80 8.20 2.10; F 6.68 1.87 2.55; F -3.80 5.85 1.23; F 3.72 0.16 1.62; F 8.80 3.51 1.25; F -0.56 2.57 1.97; F 4.19 5.30 1.04; F 0.84 6.99 1.01; F 5.45 6.70 2.69"}}, {"copies": 19, "per_nm²": 16.5, "mean_of_all_copies_eV": {"rev-vdW-DF2": -3.79, "r²SCAN+rVV10": -4.03, "optB88-vdW": -3.89, "RPBE": -3.48}, "in_rev-vdW-DF2": {"copies_by_their_bonds": {"F to 1 Si": 17, "F to 1 Ni and 1 Si": 2}, "bonds_to_the_slab_Å": {"F–Ni": "2.11 to 2.18", "F–Si": "1.58 to 1.66"}, "to_the_nearest_other_copy_Å": "2.43 to 2.63", "mean_bader_charge_e": -0.83, "work_function_eV": 6.98, "largest_move_of_a_slab_atom_Å": 1.76, "the_last_copy_is_bonded": "F to 1 Si", "the_last_copy's_wavenumbers_cm-1": "158 206 660", "structure_Å": "F -0.42 8.49 2.42; F 4.54 9.21 2.06; F 3.59 0.18 1.62; F -0.74 1.66 2.51; F -1.30 6.14 2.23; F 4.85 2.58 2.14; F 6.69 3.84 1.08; F 0.93 4.33 1.11; F -1.99 3.67 1.49; F 0.73 0.36 0.95; F 2.86 4.46 2.74; F 5.86 6.25 2.41; F -4.07 8.20 2.17; F 2.24 2.32 1.49; F 7.91 6.02 0.99; F 3.43 6.81 1.59; F 1.92 9.09 1.13; F 0.78 6.85 0.97; F 7.64 1.41 2.09"}}, {"copies": 20, "per_nm²": 17.4, "mean_of_all_copies_eV": {"rev-vdW-DF2": -3.76, "r²SCAN+rVV10": -4.0, "optB88-vdW": -3.86, "RPBE": -3.45}, "in_rev-vdW-DF2": {"copies_by_their_bonds": {"F to 1 Si": 15, "F to 1 Ni and 1 Si": 5}, "bonds_to_the_slab_Å": {"F–Ni": "2.07 to 2.20", "F–Si": "1.58 to 1.67"}, "to_the_nearest_other_copy_Å": "2.43 to 2.61", "mean_bader_charge_e": -0.83, "work_function_eV": 6.95, "largest_move_of_a_slab_atom_Å": 1.77, "the_last_copy_is_bonded": "F to 1 Ni and 1 Si", "the_last_copy's_wavenumbers_cm-1": "206 278 566", "structure_Å": "F -0.72 8.48 2.58; F 5.10 9.04 2.00; F 3.65 0.32 1.49; F -0.66 1.49 2.65; F -0.98 6.06 2.03; F 4.91 2.61 1.98; F 6.69 3.94 1.00; F 1.04 4.63 1.12; F -1.75 3.66 1.53; F 0.97 0.58 0.98; F 3.01 4.71 2.74; F 5.96 6.35 2.40; F -3.87 8.24 2.06; F 2.25 2.56 1.65; F 8.01 6.04 0.99; F 3.47 6.97 1.54; F 2.63 9.51 2.45; F 0.94 7.42 1.04; F 7.86 1.99 2.33; F 0.81 10.29 1.00"}}, {"copies": 21, "per_nm²": 18.2, "mean_of_all_copies_eV": {"rev-vdW-DF2": -3.76, "r²SCAN+rVV10": -4.0, "optB88-vdW": -3.87, "RPBE": -3.44}, "in_rev-vdW-DF2": {"copies_by_their_bonds": {"F to 1 Si": 16, "F to 1 Ni and 1 Si": 5}, "bonds_to_the_slab_Å": {"F–Ni": "2.08 to 2.21", "F–Si": "1.58 to 1.67"}, "to_the_nearest_other_copy_Å": "2.46 to 2.56", "mean_bader_charge_e": -0.83, "work_function_eV": 6.9, "largest_move_of_a_slab_atom_Å": 1.69, "the_last_copy_is_bonded": "F to 1 Si", "the_last_copy's_wavenumbers_cm-1": "195 232 696", "structure_Å": "F -0.91 8.03 2.59; F 5.26 9.22 1.95; F 3.87 0.27 1.46; F -0.70 1.64 2.68; F -0.51 5.75 1.61; F 5.43 2.28 1.30; F 6.82 4.32 1.09; F 0.90 3.65 0.94; F -1.95 3.70 1.48; F 1.08 0.96 1.06; F 2.17 5.16 2.45; F 6.19 6.69 2.52; F -3.79 8.63 1.95; F 2.81 2.70 2.21; F 8.28 6.36 1.17; F 3.70 7.04 1.61; F 2.77 9.54 2.47; F 1.06 7.58 1.06; F 7.86 1.97 2.30; F 6.71 0.19 0.94; F 4.94 4.31 2.76"}}], "denser_layers": "With 22 copies PET-MAD's relaxations left no such layer: one of the slab's atoms left its site (32 starts). DFT didn't try that count. So the last row is where the search ended, and a real layer may saturate before or after it.", "lower_structures": ["In rev-vdW-DF2, with 18 in the cell, a start in which one of the slab's atoms left its site ended 0.11 eV a cell lower, so that layer is at best metastable."], "whether_the_methods_agree_on_further_copies": {"margin_eV": 0.05, "on_each_member's_sign": {"agree": 4, "disagree": 0}, "on_each_pair's_order": {"agree": 5, "disagree": 0, "too_close_to_tell": 1}}, "doubts": ["Some of these results are doubtful; see the notes after them."], "notes_on_the_results": {"doubts": ["With 12, 15, 18, 19, 20, 21 in the cell, atoms of the slab move by up to 1.8 Å, which the listed structures don't show. So those energies include a lifting of atoms or a rebuilding of the face, which wasn't searched for itself. They can lie several eV a cell above the lowest, so no further copy's energy is listed between such a row and the next."]}, "run_times": ["a search for a fragment's layers with the learned potential PET-MAD (135 atoms): 4,327 s on 16 vCPUs (AMD EPYC).", "anneals by molecular dynamics, and relaxations with a learned potential, and not DFT, 10 runs (109 to 129 atoms): 86 to 135 s each on one shared H100.", "relaxations with a learned potential, and not DFT, 10 runs (109 to 129 atoms): 1 to 2 s each on one shared H100.", "rev-vdW-DF2 relaxation of a slab in our DFT code, 34 runs (108 to 129 atoms): 33 to 258 s each on 16 vCPUs (AMD EPYC).", "rev-vdW-DF2 single point on a slab in our DFT code, with a search for lower electronic states, 12 runs (108 to 129 atoms): 26 to 558 s each on 16 vCPUs (AMD EPYC, Intel Xeon).", "r²SCAN+rVV10 single point on a slab in our DFT code, with a search for lower electronic states, 11 runs (108 to 129 atoms): 128 to 429 s each on 16 vCPUs (AMD EPYC).", "optB88-vdW single point on a slab in our DFT code, with a search for lower electronic states, 11 runs (108 to 129 atoms): 47 to 104 s each on 16 vCPUs (AMD EPYC, Intel Xeon).", "RPBE single point on a slab in our DFT code, with a search for lower electronic states, 11 runs (108 to 129 atoms): 45 to 84 s each on 16 vCPUs (AMD EPYC).", "rev-vdW-DF2 force constants of an adsorbate by finite differences in our DFT code, 10 runs (109 to 129 atoms): 135 to 190 s each on 16 vCPUs (AMD EPYC, Intel Xeon)."]}